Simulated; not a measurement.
{"formula": "Rb2UPuSe6", "space_group": "Fm-3m", "property": "magnetic ground state among collinear orders", "method": {"name": "r²SCAN+rVV10", "program": "dft", "known_error": "On compounds of Ce, Yb and the actinides in our tests, it told rightly whether a magnet has a net moment or is an antiferromagnet in 29 of 41, and gave moments to 30 of 43 that have no magnetic order."}, "notes": ["The moments are spins alone, and a site's is that within a sphere whose radius is about 0.4 of its atom's shortest bond.", "The values with spin–orbit coupling rest on a further run, with no atom moved and the spins started along c. All the others leave it out. A small change in an actinide's spin doesn't show that the coupling matters little.", "The polarisation is averaged over about 0.1 eV.", "A partly filled 5f shell has several states in r²SCAN, and a calculation can end in one that is up to 0.1 eV per atom above the lowest, with another gap and another ranking of the magnetic orders.", "The moments on uranium and plutonium are the spins alone, without the orbital moment, which opposes the spin and is usually as large or larger. The real moments on uranium and plutonium, and their order, may be quite different, or they may vanish. With five 5f electrons plutonium's real moment is about 1 μB at most, and with six it is zero, so a larger spin here doesn't mean a larger real moment.", "r²SCAN+rVV10 can give a metal moments that are too large, or that the real one lacks, and can choose the wrong order."], "caution": "Some of these results are doubtful; see the notes after them.", "values": {"magnetic_order": "ferromagnetic", "kind_of_order_is_decided_in_this_method": true, "net_moment_μB_per_formula_unit": 4.0, "magnetisation_T": 0.15, "site_moments_μB": {"U": 0.35, "Pu": 4.22, "Se": -0.11}, "spin_polarisation_at_fermi_level_percent": 97, "whole_band_gap_of_the_insulating_spin_eV": 0.58, "with_spin_orbit": {"sizes_of_spin_moments_μB": {"U": 0.28, "Pu": 3.96}, "net_spin_moment_μB_per_formula_unit": 3.82}, "without_it_on_the_same_k_points": {"sizes_of_spin_moments_μB": {"U": 0.34, "Pu": 4.25}, "net_spin_moment_μB_per_formula_unit": 4.0}, "list_of_orders_from_another_structure_or_filling": [{"order": "parallel spins", "energy_meV_per_magnetic_atom": 0}, {"order": "another order (0.1 μB on U)", "energy_meV_per_magnetic_atom": 8.1}, {"order": "another order (no moment on U)", "energy_meV_per_magnetic_atom": 9.9}]}, "structure": {"cell": {"a": 10.86}, "sites": [["Rb", "8c", 0.25, 0.25, 0.25], ["U", "4a", 0, 0, 0], ["Pu", "4b", 0.5, 0.5, 0.5], ["Se", "24e", 0.245, 0, 0]], "relaxed_in": "r²SCAN+rVV10", "starting_structure": "a calculated one from the Alexandria database"}, "ground_state": {"method": "r²SCAN+rVV10", "program": "dft", "energy_above_hull_meV_per_atom": 101}, "notes_on_the_results": {"notes": ["By their coarse meshes of k-points, the list's energies can be several meV off.", "The runs in the list of orders had another structure, spin state or filling of the orbitals than the ground state, so their energies don't measure the coupling of its spins.", "The pairs that Se bridges at over 140° are Pu–Se–U at 5.43 Å (180°).", "This is the lowest state found from 15 collinear starts. The list's distances and energies, per U or Pu atom, are from rougher runs with fewer k-points, on one structure close to the final one. With the two compared states relaxed and with the full k-points, the best other state lies 7.8 meV per U or Pu atom higher.", "Parallel spins gain 102 meV per U or Pu atom on leaving the crystal's symmetry, under which the electrons share a degenerate level's orbitals equally. That comes from filling some of those orbitals rather than others, together with the distortion, and mostly from the filling if the atoms hardly move.", "Spin–orbit coupling, which the search of orders leaves out, splits an f shell's levels by itself, so the real crystal may gain nothing by distorting.", "A distortion to a lower symmetry strains the crystal by up to 0.5% and shifts atoms by up to 0.01 Å, which is averaged out in the structure that is given.", "It is a half-metal, with its gap in the minority spin. r²SCAN puts the filled 5f levels of uranium and plutonium too high and the empty ones too low, which can close a gap, and then makes its magnetic order and spin polarisation unreliable."]}}